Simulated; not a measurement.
{"formula": "Cs3Ir2H9", "space_group": "P6_3/mmc", "property": "orbital make-up of the electronic states", "method": {"name": "r²SCAN, with Löwdin's projections of the states", "program": "our DFT code", "known_error": "In our tests on 61 crystals, our DFT code and VASP agreed within 0.05 eV on a centre and 1 point on a share nine times in ten, but another choice of orbitals often changes a share by 10 to 60% of itself, and typically moves a centre by 0.1 eV, or by 0.3 for an early metal's d and 0.7 for a metal's p."}, "notes": ["Our DFT code projects the states on free atoms' orbitals, made orthogonal by Löwdin's method, and our own script averages over energy, so counts and shares are approximate.", "A shell's centre is the mean energy of the middle 80% of its filled states, over all its element's atoms, and its marks are the means around their 10% and 90% points. Its count includes its share of the bonds, so a formally empty shell has one too.", "Energies are from the valence-band top, and states are counted down to −12 eV, or −17 for Cs 5p. A shell may have gaps between its marks, so its centre is a mean and needn't be a level. Weight in a distant band can pull a mark far out, and the centre too.", "The shares of the highest filled and the lowest empty state are means over any states that are degenerate with them. Those within 0.3 eV can differ, since a flatter band nearby can outweigh that state.", "The rest of the states lies in shells that aren't named, such as most elements' outer s, or in no orbital, as between the atoms. At the lowest empty state it is so large that the named shells are a poor description. Most metals' empty p shells aren't projected on, so their neighbours' counts and shares take in part of that weight.", "The empty d shell of Cs isn't projected on, so the other atoms' shares take in part of that weight.", "These states are calculated without spin–orbit coupling, which would split Cs 5p and Ir 5d.", "The remaining notes are on the crystal's structure and ground state.", "The gap in r²SCAN is typically 20 to 30% too narrow, by our tests."], "values": {"filled_shells": {"Cs 5p": {"electrons_per_atom": 6.0, "centre_eV": -8.24, "lower_mark_eV": -8.6, "upper_mark_eV": -7.7}, "Ir 5d": {"electrons_per_atom": 8.1, "centre_eV": -1.83, "lower_mark_eV": -5.4, "upper_mark_eV": -0.2}, "H 1s": {"electrons_per_atom": 1.2, "centre_eV": -3.31, "lower_mark_eV": -6.5, "upper_mark_eV": -1.7}}, "shares_within_0.3_eV_of_the_valence_band_top_percent": {"Ir 5d": 94, "H 1s": 1, "the rest": 5}, "shares_within_0.3_eV_of_the_conduction_band_bottom_percent": {"Ir 5d": 34, "H 1s": 27, "the rest": 39}, "shares_of_the_highest_filled_state_percent": {"Ir 5d": 92, "H 1s": 1, "the rest": 7}, "shares_of_the_lowest_empty_state_percent": {"Ir 5d": 35, "H 1s": 24, "the rest": 41}}, "structure": {"cell": {"a": 6.289, "c": 15.42}, "sites": [["Cs", "2b", 0, 0, 0.25], ["Cs", "4f", "1/3", "2/3", 0.0879], ["Ir", "4f", "1/3", "2/3", 0.6681], ["H", "6h", 0.5419, 0.0838, 0.25], ["H", "12k", 0.2215, 0.443, 0.5998]], "relaxed_in": "r²SCAN", "starting_structure": "a calculated one from the Alexandria database"}, "ground_state": {"method": "r²SCAN", "program": "our DFT code", "energy_above_hull_meV_per_atom": 0, "magnetic_order": "none"}, "notes_on_the_results": {"notes": ["The highest energy at which Cs 5p holds most of the states is −7.92 eV, and the next band begins 0.70 eV above that."]}, "run_times": {"this_property": ["Our DFT code, r²SCAN single point with density of states (28 atoms, 75 k-points, 400-point k-mesh for the density of states): 33 s on 16 vCPUs (Intel Xeon)."]}}